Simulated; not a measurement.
{"step": "SiCl2CH3* → CH3* + SiCl2*", "face": "C49-TiSi₂(021)", "about": "Part of a network of reactions for the thermal atomic layer deposition of TiSi2 on itself. The slab was cut from the crystal at rev-vdW-DF2's lattice (a = 3.537, b = 13.585, c = 3.572 Å), and is 8.6 Å thick, with its lowest 56% of atoms held and Si outermost. In rev-vdW-DF2 it had the lowest surface energy, by only 0.1%, of 34 endings of 9 low-index faces that aren't polar, each in its smallest cell, at chemical potentials midway between those of the film's equilibria with its two neighbouring solids. In rev-vdW-DF2's tests of this slab with Cl, CO and an adatom, a finer k-mesh than the energies' moved an energy of adsorption by up to 0.010 eV (0.7%), a wider cell (where the site was the same) by 0.01 eV (0.8%), and more held layers by 0.04 eV (3.3%), where the percentages are of those energies' mean size. By rev-vdW-DF2's static energies this ending would take up more Si even at the film's Si-poor limit, so a lone fragment here binds to a face that would probably be partly covered. The solid TiSi2 of a cycle's reactions is the usual form, against which this one's static energy is -0.015 eV an atom in rev-vdW-DF2. The film is taken to be this form of the crystal, though it may grow in another, or be amorphous.", "method": "Plane-wave PAW DFT in our DFT code. rev-vdW-DF2 made the structures and vibrations, from starts that learned potentials proposed, and r²SCAN+rVV10, optB88-vdW and RPBE are single points on those structures. optB88-vdW is close kin to rev-vdW-DF2, so their agreement shows little, and RPBE has no dispersion, so it binds large fragments too weakly. A star marks what is adsorbed. Each fragment is alone in its cell on a clean face, where a film that grows is crowded and rough. Energies are electronic, with no zero-point energy unless they say so. The slab is Ti30Si60, with its lowest 50 atoms held, in a cell of 1.36 nm² by 25 Å, with a dipole correction. Its k-mesh is 2×2 shifted for structures and 3×3 for energies, which are extrapolated from a Gaussian smearing of 0.2 eV. Each energy had a search for lower electronic states. rev-vdW-DF2's also tested for a magnet, and the other methods have spin only where it found one. Wavenumbers are with the slab held still, so by the reduced mass the stretch of a bond to one of its atoms is too low, by up to about half where that atom is much the lighter. Reactants and products are each at their lowest found, and apart, from runs that aren't among those timed here. Atoms count as bonded within 1.22 times the sum of their covalent radii plus 0.1 Å, and hollows of different stacking aren't told apart.", "search": "The learned potential PET-MAD began 18 scans and 40 guesses with the bonds half made, and refined the lowest, which it also tried at 24 other places. Another learned potential climbed from 32 copies of the lowest tops. DFT tried 3 of the lowest paths, and a lower one may exist. Moves between sites and conformers are taken to be faster than the step. One calculator jumped between all these structures, which is the likely cause of any warning on its trajectory's energy.", "known_errors": ["Against 15 barriers of small molecules on Ru, Rh, Ir and NiAl, derived from measurements (three are those of functionals that match molecular beams, one of them RPBE), the mean absolute error was 0.41 eV (46% of the mean size) in rev-vdW-DF2, 0.50 (55%) in r²SCAN+rVV10, 0.35 (39%) in optB88-vdW and 0.16 (18%) in RPBE. On average rev-vdW-DF2 put the 7 from the gas 0.56 eV (77%) too low, the 5 splittings on the surface 0.29 eV (31%) too low and the 3 recombinations 0.28 eV (22%) too high. In rev-vdW-DF2, 29 differences between them of over 0.2 eV (0.87 on average) were 58% off, and 86% had the right sign. So rev-vdW-DF2 missed our pass mark (0.2 eV and 25%, with differences under 50% off and 85% right in sign). RPBE met it. Trends between faces are barely tested. No measured case had a halogen, a precursor or a large ligand, or was on Mo or a silicide.", "A random 162 steps were searched again on PET-MAD alone, about three times as hard and from another seed. In rev-vdW-DF2 its top was over 0.1 eV lower (about 14% of a typical barrier) in 24, and that much higher in 11. Only 10 of the lower ones were converged saddles that lead to the products, and those were at most 0.5 eV lower.", "As a test of the program alone, VASP made r²SCAN+rVV10 single points on the same structures for 1099 steps of smaller fragments without spin. Its barriers differed from our DFT code's by a mean 0.004 eV (0.6% of their mean size), and by at most 0.03."], "outcome": "The top is a saddle that was converged on DFT's forces, with a negative curvature along its mode. DFT relaxations from its two sides gave the structures before and after it. Those could stop at 0.05 eV/Å, so either may be a shelf and no true minimum.", "top_above_the_reactants_eV": {"rev-vdW-DF2": 1.26, "r²SCAN+rVV10": 1.42, "optB88-vdW": 1.36, "RPBE": 1.32, "range": "0.16 eV, 12% of their mean size (0.16 eV without RPBE)"}, "reaction_energy_eV": {"rev-vdW-DF2": -0.24, "r²SCAN+rVV10": -0.32, "optB88-vdW": -0.13, "RPBE": -0.14, "range": "0.19 eV, 92% of their mean size (0.19 eV without RPBE)", "signs": "agree"}, "rates": {"about": "By transition-state theory, at kT/h over the highest in free energy of the top and the two sides, with no tunnelling, diffusion or count of equivalent paths. Where two fragments meet, a constant is per site, and is to be multiplied by both coverages. The adsorbate's atoms vibrate harmonically on a rigid slab, with imaginary modes and those under 50 cm⁻¹ raised to that, which understates the entropy of what is loosely bound.", "°C": [200, 300, 400], "forward": {"rev-vdW-DF2_zero_point_change_to_the_top_eV": -0.05, "rev-vdW-DF2_prefactor_over_the_top_at_300_°C_per_s": "2.7e+12", "log10_rate_constant_per_s": {"rev-vdW-DF2": [-0.5, 1.8, 3.4], "r²SCAN+rVV10": [-2.2, 0.4, 2.2], "optB88-vdW": [-1.6, 0.9, 2.6], "RPBE": [-1.1, 1.3, 3.0], "range": [1.7, 1.4, 1.2], "range_without_RPBE": [1.7, 1.4, 1.2]}}, "backward": {"rev-vdW-DF2_zero_point_change_to_the_top_eV": -0.02, "rev-vdW-DF2_prefactor_over_the_top_at_300_°C_per_s": "6.6e+12", "log10_rate_constant_per_s": {"rev-vdW-DF2": [-2.9, -0.2, 1.8], "r²SCAN+rVV10": [-5.5, -2.3, 0.0], "optB88-vdW": [-2.9, -0.1, 1.9], "RPBE": [-2.5, 0.2, 2.1], "range": [3.0, 2.5, 2.1], "range_without_RPBE": [2.6, 2.2, 1.9]}}}, "in_rev-vdW-DF2": {"apart": {"SiCl2CH3*": "Si to 1 Si", "CH3*": "C to 1 Si; H to 1 Ti", "SiCl2*": "Si to 2 Si"}, "along_the_path": {"before": {"eV_against_the_top_on_the_structures_mesh": -0.71, "parting_C1–Si5_Å": 1.89, "bonded": "Si to 1 Si and 1 Ti"}, "top": {"eV_against_the_top_on_the_structures_mesh": 0.0, "parting_C1–Si5_Å": 2.21, "bonded": "C to 1 Si; Si to 1 Si and 1 Ti"}, "after": {"eV_against_the_top_on_the_structures_mesh": -0.97, "parting_C1–Si5_Å": 3.66, "bonded": "C to 1 Si; Si to 1 Si and 1 Ti"}}, "at_the_top": {"bonds_to_the_slab_Å": {"C1–Si(s)": [2.2], "Si5–Si(s)": [2.47], "Si5–Ti(s)": [2.58]}, "own_bonds_Å": {"C1–H2": 1.1, "C1–H3": 1.1, "C1–H4": 1.1, "C1–Si5": 2.21, "Si5–Cl6": 2.12, "Si5–Cl7": 2.11}, "bader_charge_e": -0.56, "bader_charges_e": {"C1": -0.69, "H2": 0.05, "H3": 0.08, "H4": 0.04, "Si5": 1.44, "Cl6": -0.73, "Cl7": -0.75}, "work_function_eV": {"clean": 4.95, "with_it": 4.99}, "d_band_centre_of_the_bonded_atoms_when_clean_eV": 1.01, "largest_move_of_a_slab_atom_Å": 0.12, "wavenumbers_cm-1": "236i 38 64 70 95 117 127 211 251 264 367 459 468 610 708 1194 1357 1381 2917 2965 3039", "structure_Å": "C1 0.00 0.00 2.24; H2 -0.45 1.01 2.25; H3 -0.37 -0.44 3.19; H4 1.09 0.08 2.29; Si5 -0.65 -1.97 1.49; Cl6 0.51 -3.05 2.89; Cl7 -2.52 -1.90 2.46; Si(s) -0.41 0.05 0.08; Ti(s) -0.24 -2.30 -1.04"}}, "run_times": ["a search for a fragment's poses with the learned potential PET-MAD (97 atoms): 484 s on 16 vCPUs (AMD EPYC).", "a search for a step's saddles with the learned potential PET-MAD (97 atoms): 1,880 s on 16 vCPUs (Intel Xeon).", "rev-vdW-DF2 search for a saddle and its ends in our DFT code, with the learned potential PET-MAD choosing the steps, 2 runs (97 atoms): 365 to 1,467 s each on 16 vCPUs (AMD EPYC, Intel Xeon).", "rev-vdW-DF2 relaxation of a slab in our DFT code (90 atoms): 52 s on 16 vCPUs (Intel Xeon).", "rev-vdW-DF2 single point on a slab in our DFT code, with a search for lower electronic states, 3 runs (90 to 97 atoms): 31 to 407 s each on 16 vCPUs (AMD EPYC, Intel Xeon).", "r²SCAN+rVV10 single point on a slab in our DFT code, with a search for lower electronic states, 2 runs (90 to 97 atoms): 119 to 454 s each on 16 vCPUs (AMD EPYC, Intel Xeon).", "optB88-vdW single point on a slab in our DFT code, with a search for lower electronic states, 2 runs (90 to 97 atoms): 33 to 99 s each on 16 vCPUs (AMD EPYC, Intel Xeon).", "RPBE single point on a slab in our DFT code, with a search for lower electronic states, 2 runs (90 to 97 atoms): 44 to 87 s each on 16 vCPUs (AMD EPYC, Intel Xeon).", "searches for saddles and their ends with a learned potential, and not DFT (97 atoms): 20 s on one shared H100.", "rev-vdW-DF2 force constants of an adsorbate by finite differences in our DFT code, 2 runs (97 atoms): 277 to 1,170 s each on 16 vCPUs (AMD EPYC, Intel Xeon)."]}